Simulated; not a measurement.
{"material": "amorphous Ge₃₅Sb₂₆Se₃₉", "nominal_atomic_percent": {"Ge": 35.0, "Sb": 26.0, "Se": 39.0}, "how_its_cells_were_made": "A learned potential (a NEP) cooled 6 melts of about 100 atoms (starting temperature 1200 K) at 0.7 K/ps, under 0.3 GPa, and another, PET-MAD, annealed them. VASP, in r²SCAN+rVV10 without spin, then relaxed each glass's atoms and volume at 0 K. The melts were cooled under a load, which was chosen to bring six trial glasses near their measured densities. So fast a quench leaves more disorder than a real glass has, and the composition may really crystallise or unmix.", "cell": "Number 2 of 6. One cell's values scatter about the glass's.", "atoms_in_the_cell": {"Ge": 35, "Sb": 26, "Se": 39}, "structure": {"method": "A learned potential's quench, last relaxed in r²SCAN+rVV10 by our DFT code.", "cubic_cell_side_angstrom": 14.203, "positions_angstrom": {"Ge": [[4.27, 11.38, 13.67], [12.2, 7.05, 1.4], [11.92, 2.16, 6.32], [5.53, 0.83, 12.18], [3.07, 9.87, 6.67], [12.32, 5.69, 11.63], [11.84, 3.46, 2.73], [11.59, 5.67, 5.69], [13.45, 10.08, 13.48], [10.79, 12.31, 8.5], [0.57, 8.45, 10.37], [10.52, 12.89, 12.19], [2.41, 8.37, 8.61], [5.13, 11.09, 7.48], [2.0, 11.89, 0.15], [9.73, 6.78, 2.0], [9.7, 8.93, 0.34], [4.34, 8.89, 10.04], [4.04, 8.89, 4.64], [1.54, 5.06, 11.79], [3.58, 5.26, 10.36], [9.35, 3.78, 9.67], [0.2, 12.53, 12.68], [7.47, 10.18, 0.29], [13.55, 6.34, 4.28], [0.21, 0.28, 2.4], [9.28, 10.83, 11.47], [4.0, 10.99, 11.23], [5.73, 13.37, 14.13], [5.05, 6.95, 11.3], [9.47, 1.79, 6.4], [1.16, 11.26, 3.56], [13.19, 7.51, 13.28], [12.98, 1.17, 9.77], [10.45, 1.54, 9.87]], "Sb": [[2.51, 7.45, 3.02], [10.85, 13.05, 0.66], [7.51, 9.79, 4.13], [4.96, 9.31, 1.06], [6.62, 13.93, 4.44], [12.43, 3.12, 12.36], [1.79, 1.43, 10.6], [1.87, 13.12, 8.92], [8.37, 4.13, 7.19], [4.85, 2.93, 10.05], [2.29, 2.97, 4.57], [6.24, 7.55, 5.42], [10.18, 7.71, 6.69], [7.26, 3.98, 11.37], [4.73, 12.91, 9.49], [5.55, 0.81, 6.9], [12.68, 9.2, 6.97], [4.48, 5.38, 2.28], [5.49, 3.69, 7.28], [0.92, 2.8, 13.06], [5.08, 1.06, 1.74], [10.67, 2.71, 0.41], [7.42, 11.79, 6.21], [2.76, 0.56, 6.16], [6.66, 4.24, 0.2], [12.59, 12.77, 10.49]], "Se": [[13.07, 0.41, 7.41], [13.25, 8.41, 3.18], [6.66, 6.56, 2.99], [4.55, 2.7, 13.77], [11.54, 10.52, 1.07], [4.77, 3.67, 4.24], [6.14, 9.14, 8.49], [12.47, 4.22, 7.37], [9.64, 5.05, 14.18], [4.82, 6.98, 13.6], [12.59, 9.12, 9.54], [9.16, 0.16, 8.22], [9.3, 0.74, 11.83], [13.59, 5.05, 2.16], [13.0, 1.98, 4.19], [1.08, 9.76, 0.82], [7.48, 2.19, 1.56], [1.28, 6.74, 13.51], [14.16, 5.63, 10.07], [11.55, 11.48, 6.41], [2.4, 13.22, 2.12], [2.18, 2.92, 7.16], [10.25, 8.76, 12.23], [7.03, 10.46, 12.13], [10.51, 5.88, 10.03], [1.57, 11.09, 10.73], [9.15, 10.67, 9.12], [13.37, 12.7, 3.65], [3.2, 0.02, 12.36], [10.19, 4.54, 4.08], [7.29, 6.47, 10.73], [1.54, 6.25, 5.17], [9.07, 0.64, 4.38], [2.98, 6.05, 8.18], [13.19, 14.19, 0.14], [7.74, 12.45, 1.06], [1.31, 11.35, 6.13], [4.65, 10.85, 3.38], [9.98, 8.82, 4.36]]}}, "density": {"method": "The volume that VASP's r²SCAN+rVV10 gave after the learned potential's quench.", "known_error": "It was about 4% under the measured density in 32 chalcogenide glasses and films.", "g_per_cm3": 5.09}, "thermal_conductivity": {"method": "Calculated by the harmonic theory of Allen and Feldman, in r²SCAN+rVV10 without spin, by our plane-wave PAW DFT code. That relaxed the cell's atoms again at its volume, to 0.003 eV/Å, and found its force constants by perturbation theory, at 300 eV and Γ. They were interpolated to 4×4×4 wavevectors, with the long-ranged forces of the Born charges. A mode's diffusivity sums its couplings to the others by the heat flux, and we gave that sum's delta function a Gaussian's standard deviation of 0.38 meV, which is four spacings of the lower half of the modes. The modes have Bose–Einstein statistics, and the structure is frozen at every temperature. Anharmonicity, the long free paths of sound waves, any electrons' heat and a film's interfaces are left out.", "known_error": "It usually reads low, and it failed its check on changes. For about 35 chalcogenide glasses and films at room temperature, it gave a median of about 0.75 of the measured value, and 0.6 to 1.15 for eight in ten. Most bulk selenides read about 0.7, as did Ge₂Sb₂Te₅, the best-measured film, while one laboratory's films and two Te-rich glasses mostly read high. It followed the changes among bulk Ge–Ga–Se glasses, but among like tellurides it did worse than assuming none. Other temperatures are unchecked, and many such glasses soften or crystallise below 600 K.", "at_300_k_w_per_m_k": 0.181, "along_x_y_and_z_at_300_k_w_per_m_k": [0.186, 0.183, 0.175], "by_temperature_w_per_m_k": {"100 K": 0.165, "150 K": 0.175, "200 K": 0.178, "250 K": 0.18, "300 K": 0.181, "400 K": 0.182, "500 K": 0.183, "600 K": 0.183}}, "dielectric_response": {"method": "Perturbation theory in r²SCAN+rVV10 by our DFT code, on one shifted k-point, with the ions' part from the harmonic modes at Γ. One soft mode can dominate that part in a cell.", "known_error": "These weren't checked against measurements, and defect levels in a quenched cell's gap can inflate them. In 99 chalcogenide cells the electronic constant was a median 6% above that of a method in VASP, and the static one 9%. In this cell, the program warned that the k-points may be too few for this response.", "electronic_dielectric_constant": 15.8, "static_dielectric_constant": 28.5, "mean_born_charges_e": {"Ge": 1.57, "Sb": 1.23, "Se": -2.23}}, "run_times": ["r²SCAN+rVV10 relaxation, perturbation theory with a field and Allen–Feldman sums in our DFT code (100 atoms): 1,060 s on 16 vCPUs (AMD EPYC)."]}